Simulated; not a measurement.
{"formula": "HfPdZn2", "space_group": "F-43m", "property": "orbital make-up of the electronic states", "method": {"name": "r²SCAN, with Löwdin's projections of the states", "program": "our DFT code", "known_error": "In our tests on 61 crystals, our DFT code and VASP agreed within 0.05 eV on a centre and 1 point on a share nine times in ten, but another choice of orbitals often changes a share by 10 to 60% of itself, and typically moves a centre by 0.1 eV, or by 0.3 for an early metal's d and 0.7 for a metal's p."}, "notes": ["Our DFT code projects the states on free atoms' orbitals, made orthogonal by Löwdin's method, and our own script averages over energy, so counts and shares are approximate.", "A shell's centre is the mean energy of the middle 80% of its filled states, over all its element's atoms, and its marks are the means around their 10% and 90% points. Its count includes its share of the bonds, so a formally empty shell has one too.", "In our tests against measurement (in arXiv:1505.05245 and arXiv:2007.11150), r²SCAN put the d states of Zn and Cd 1.6 to 3.2 eV too high.", "Energies are from the Fermi level, and states are counted down to −12 eV, or −17 for Hf 5d and Zn 3d. A shell may have gaps between its marks, so its centre is a mean and needn't be a level. Weight in a distant band can pull a mark far out, and the centre too.", "Densities of states are of both spins, and are converged to about 5%, except beside narrow peaks and in dips. Those at the Fermi level are averaged over about 0.1 eV, so beside a steep edge they take in its tail.", "The rest of the states lies in shells that aren't named, such as most elements' outer s, or in no orbital, as between the atoms. Most metals' empty p shells aren't projected on, so their neighbours' counts and shares take in part of that weight.", "These states are calculated without spin–orbit coupling, which would split Hf 5d."], "values": {"filled_shells": {"Hf 5d": {"electrons_per_atom": 3.7, "centre_eV": -2.33, "lower_mark_eV": -6.2, "upper_mark_eV": -0.3}, "Pd 4d": {"electrons_per_atom": 9.3, "centre_eV": -3.63, "lower_mark_eV": -5.0, "upper_mark_eV": -2.3}, "Zn 3d": {"electrons_per_atom": 9.9, "centre_eV": -7.44, "lower_mark_eV": -7.8, "upper_mark_eV": -6.9}}, "states_at_the_fermi_level_per_eV_per_atom": 0.37, "mean_states_per_eV_per_atom_in_ranges_from_the_fermi_level": {"−1.5 to 0 eV": 0.53, "−0.3 to 0 eV": 0.55, "0 to 0.3 eV": 0.26, "0 to 1.5 eV": 0.28}, "shares_at_the_fermi_level_percent": {"Hf 5d": 65, "Pd 4d": 10, "Zn 3d": 2, "the rest": 23}, "states_at_the_fermi_level_per_eV_per_atom_of_its_element": {"Hf 5d": 0.96, "Pd 4d": 0.15, "Zn 3d": 0.014}}, "structure": {"cell": {"a": 6.32}, "sites": [["Hf", "4a", 0, 0, 0], ["Pd", "4c", 0.25, 0.25, 0.25], ["Zn", "4b", 0.5, 0.5, 0.5], ["Zn", "4d", 0.75, 0.75, 0.75]], "relaxed_in": "r²SCAN", "starting_structure": "a calculated one from the Open Quantum Materials Database"}, "ground_state": {"method": "r²SCAN", "program": "our DFT code", "energy_above_hull_meV_per_atom": 42, "magnetic_order": "none"}, "notes_on_the_results": {"notes": ["Within 1.5 eV of the Fermi level the density of states, per eV and atom and averaged over about 0.1 eV, is highest (0.60) at −0.20 eV. Within 1.5 eV of the Fermi level it is lowest (0.16) at +0.40 eV."]}, "run_times": {"this_property": ["Our DFT code, r²SCAN single point with density of states (4 atoms, 10×10×10 k-mesh, 18×18×18 k-mesh for the density of states): 20 s on 4 vCPUs (AMD EPYC)."]}}